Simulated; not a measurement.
{"formula": "NiInSn3", "space_group": "C2/m", "property": "orbital make-up of the electronic states", "method": {"name": "r²SCAN, with Löwdin's projections of the states", "program": "our DFT code", "known_error": "In our tests on 61 crystals, our DFT code and VASP agreed within 0.05 eV on a centre and 1 point on a share nine times in ten, but another choice of orbitals often changes a share by 10 to 60% of itself, and typically moves a centre by 0.1 eV, or by 0.3 for an early metal's d and 0.7 for a metal's p."}, "notes": ["Our DFT code projects the states on free atoms' orbitals, made orthogonal by Löwdin's method, and our own script averages over energy, so counts and shares are approximate.", "A shell's centre is the mean energy of the middle 80% of its filled states, over all its element's atoms, and its marks are the means around their 10% and 90% points. Its count includes its share of the bonds, so a formally empty shell has one too.", "Energies are from the Fermi level, and states are counted down to −12 eV, or −17 for In 5s, In 5p, Sn 5s and Sn 5p. A shell may have gaps between its marks, so its centre is a mean and needn't be a level. Weight in a distant band can pull a mark far out, and the centre too.", "Densities of states are of both spins, and are converged to about 5%, except beside narrow peaks and in dips. Those at the Fermi level are averaged over about 0.1 eV, so beside a steep edge they take in its tail.", "The rest of the states lies in shells that aren't named, such as most elements' outer s, or in no orbital, as between the atoms. Most metals' empty p shells aren't projected on, so their neighbours' counts and shares take in part of that weight.", "These states are calculated without spin–orbit coupling, which would split In 5p and Sn 5p.", "The remaining notes are on the crystal's structure and ground state.", "r²SCAN puts grey tin, the reference for Sn, about 0.1 eV per atom too far below white tin, the metal (against the real difference in Mehl et al., arXiv:2010.07168). So a metal's formation energy can be about 0.1 eV too high for each Sn atom, as our fit to measured intermetallics also finds, with a wide scatter. That changes its energy above the hull only where elemental Sn is a competing phase."], "values": {"filled_shells": {"Ni 3d": {"electrons_per_atom": 8.9, "centre_eV": -2.27, "lower_mark_eV": -3.4, "upper_mark_eV": -1.4}, "In 5s": {"electrons_per_atom": 1.3, "centre_eV": -5.24, "lower_mark_eV": -9.0, "upper_mark_eV": -1.5}, "In 5p": {"electrons_per_atom": 1.9, "centre_eV": -4.02, "lower_mark_eV": -9.3, "upper_mark_eV": -0.8}, "Sn 5s": {"electrons_per_atom": 1.6, "centre_eV": -6.97, "lower_mark_eV": -10.2, "upper_mark_eV": -2.2}, "Sn 5p": {"electrons_per_atom": 2.5, "centre_eV": -3.47, "lower_mark_eV": -8.3, "upper_mark_eV": -0.8}}, "states_at_the_fermi_level_per_eV_per_atom": 0.32, "mean_states_per_eV_per_atom_in_ranges_from_the_fermi_level": {"−1.5 to 0 eV": 0.49, "−0.3 to 0 eV": 0.28, "0 to 0.3 eV": 0.37, "0 to 1.5 eV": 0.44}, "shares_at_the_fermi_level_percent": {"Sn 5p": 47, "Ni 3d": 18, "Sn 5s": 15, "In 5p": 11, "In 5s": 5, "the rest": 4}, "states_at_the_fermi_level_per_eV_per_atom_of_its_element": {"Ni 3d": 0.28, "In 5s": 0.077, "In 5p": 0.17, "Sn 5s": 0.081, "Sn 5p": 0.25}}, "structure": {"cell": {"a": 10.623, "b": 8.33, "c": 6.525, "beta": 127.7}, "sites": [["Ni", "4i", 0.2426, 0, 0.3742], ["In", "4i", 0.452, 0, 0.2352], ["Sn", "4i", 0.0577, 0, 0.8341], ["Sn", "8j", 0.2379, 0.3014, 0.2667]], "relaxed_in": "r²SCAN", "starting_structure": "a calculated one from the Alexandria database"}, "ground_state": {"method": "r²SCAN", "program": "our DFT code", "energy_above_hull_meV_per_atom": 138, "magnetic_order": "none"}, "notes_on_the_results": {"notes": ["Within 1.5 eV of the Fermi level the density of states, per eV and atom and averaged over about 0.1 eV, is highest (0.96) at the lower end of that range. Within 1.5 eV of the Fermi level it is lowest (0.26) at −0.10 eV."]}, "run_times": {"this_property": ["Our DFT code, r²SCAN single point with density of states (10 atoms, 252 k-points, 1,573-point k-mesh for the density of states): 1.9 min on 16 vCPUs (Intel Xeon)."]}}